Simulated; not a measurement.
{"formula": "ScGa3N4", "space_group": "Cm", "property": "a calculation that gave no result", "of": {"calculation": "a search for hops in a learned potential", "settings": {"ion": "N", "by": "interstitial"}}, "method": {"name": "a search for hops in a learned potential, for the crystal as relaxed in r²SCAN", "program": "UPET 0.3.1, and the DFT code"}, "notes": ["The remaining notes are on the crystal's structure and ground state.", "The gap in r²SCAN is typically 20 to 30% too narrow, by our tests."], "caution": "Some of these results are doubtful; see the notes after them.", "structure": {"cell": {"a": 11.922, "b": 3.263, "c": 5.664, "beta": 118.33}, "sites": [["Sc", "2a", 0, 0, 0], ["Ga", "2a", 0.2433, 0, 0.9038], ["Ga", "2a", 0.4974, 0, 0.4916], ["Ga", "2a", 0.7493, 0, 0.4161], ["N", "2a", 0.057, 0, 0.7067], ["N", "2a", 0.3067, 0, 0.3015], ["N", "2a", 0.5645, 0, 0.242], ["N", "2a", 0.8014, 0, 0.8011]], "relaxed_in": "r²SCAN", "starting_structure": "an ordered model of a disordered alloy, made by putting other elements into a structure from the Materials Project or the Crystallography Open Database and relaxing it with the learned potential PET-OMat"}, "ground_state": {"method": "r²SCAN", "program": "dft", "energy_above_hull_meV_per_atom": 135, "magnetic_order": "none"}, "notes_on_the_results": {"notes": ["No barrier is given for interstitial N, since the search in the learned potential failed to reach the saddle of a hop that may decide the barrier, and a second search, in PET-OMat, gave no sound path either. So DFT had no sound path to calculate. The search ran in the learned potential PET-MAD, in a supercell of 64 atoms that repeats every 8.6 Å, with the crystal's lattice held. The interstitial and its saddles were then relaxed again in a cell of 320 atoms (16.8 Å), whose energies are given. The potential has no notion of charge. The interstitial can rest in several forms. Form A is at (0.00, 0.50, 0.21), with 1 Ga at 1.86 Å, 2 Sc at 2.10 Å and 1 N at 1.34 Å. Form B, which is 0.02 eV higher, is at (0.25, 0.13, 0.21), with 2 Ga at 1.97 Å and 1 N at 1.31 Å. Form C, which is 0.13 eV higher, is at (0.27, 0.00, 0.34), with 2 Ga at 1.96 Å and 1 N at 1.29 Å. Form D, which is 0.13 eV higher, is at (0.34, 0.00, 0.24), with 2 Ga at 1.95 Å and 1 N at 1.29 Å. Energies are counted from the interstitial's lowest form. The interstitial's lowest hops are one from form B to form C, of 0.72 Å, with its saddle at 0.71 eV (0.95 in the smaller cell); one from form B to form B, of 0.72 Å, at 0.72 eV (1.11 in the smaller cell); one from form B to form D, of 0.72 Å, at 0.81 eV in the smaller cell; one from form A to form B, in which 2 atoms move together, by 3.02 and 2.73 Å, at 1.78 eV; one from form A to form C, of 2.57 Å along [2 0 −1], at 2.08 eV. A saddle that is given only for the smaller cell couldn't be followed into the larger. Of 40 candidate hops, 26 were followed to a saddle. As the potential relaxes them, without DFT, the hops that it followed to a saddle cross the crystal along b at 1.78 eV, which is at best an upper limit. That figure doesn't count as a value. Halfway along, and roughly relaxed by the potential in the smaller cell, one hop whose saddle wasn't reached lies at 0.34 eV. The search broke down there, so that is no result. Its band had its highest image at 11.09 eV when given up, which is no result either. The search was then repeated with PET-OMat as the potential. As the potential relaxes them, without DFT, the hops that it followed to a saddle cross the crystal along b at 1.95 eV, which is at best an upper limit. That figure doesn't count as a value. Halfway along, and roughly relaxed by the potential in the smaller cell, 2 hops whose saddles weren't reached lie at 1.09 eV and 1.28 eV. The search broke down there, so that is no result. Their bands had their highest images at 13.51 eV and 11.98 eV when given up, which is no result either. Every barrier, place, length and energy here, but the perfect crystal's, comes from structures that the learned potential relaxed and DFT didn't. Fixed settings of the search for hops, unless a run says otherwise: BFGS relaxes the defect's forms to 0.015 eV/Å or for 150 steps, whichever comes first. A band starts with 5 to 9 images between its ends, and has springs of 1 eV/Å² and the improved tangent. FIRE moves it to 0.3 eV/Å or for 25 steps, and then, with its top image climbing and looser limits for the others, to 0.04 eV/Å or for 80 steps. A band that passes a resting place is split there. A top image that hasn't settled is then moved on its own, by BFGS. A hop is given up if its ends relax to other places, if over 0.12 eV/Å is left on its top image, or if an atom jumps over 2.2 Å between images. In a larger cell BFGS relaxes each form and saddle to 0.01 eV/Å or for 110 steps, with a saddle kept from moving along its band. Any band still running 120 minutes into the search is stopped, and so is any relaxation at 180 minutes. Within one search, any second potential only recalculates the energies, with no atom moved, and its figures aren't given here.", "In hindsight, the atoms don't move in step in the hop whose moves are 3.02 and 2.73 Å, though they're said to move together. At the top of its path, at least one of them has under a third of the fastest one's pace, for the length of its move."]}, "run_times": {"this_calculation": ["The learned potential PET-MAD, relaxations and nudged elastic bands for an interstitial's hops (65 atoms, at least 26 paths, minima and saddles relaxed again with 321 atoms): 2.0 h on 16 vCPUs (Intel Xeon).", "The learned potential PET-OMat, relaxations and nudged elastic bands for an interstitial's hops (65 atoms, at least 23 paths, minima and saddles relaxed again with 321 atoms): 63 min on 16 vCPUs (Intel Xeon).", "Together these used 49 vCPU-hours."]}}